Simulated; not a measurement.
{"formula": "BaBiAs", "space_group": "C2/m", "property": "plasma frequency and Fermi velocity", "method": {"name": "r²SCAN+rVV10", "program": "The DFT code and BoltzTraP2 26.3.1", "known_error": "In our tests on 28 metals, its plasma frequencies missed the measured ones by 13% in the median and were mostly too high, most of all in the magnets Fe and FeSn, at 1.7 and 2.6 times the measured."}, "notes": ["BoltzTraP2 interpolated the bands from 267 irreducible k-points. The sums over the Fermi surface are at 300 K, without spin–orbit coupling. The plasma frequency is Drude's, unscreened. All electrons are taken to have one mean free path λ, which isn't calculated. Correlations that make electrons heavier are left out."], "caution": "The crystal's structure or ground state is in some doubt; see the notes after the results.", "values": {"plasma_frequency_eV": 1.63, "rms_fermi_velocity_1e5_m_per_s": 4.14, "resistivity_times_mean_free_path_1e-16_ohm_m2": 78.8, "lowest_plasma_frequency_eV": 1.31, "highest_plasma_frequency_eV": 2.05, "resistivity_times_mean_free_path_along_best_axis_1e-16_ohm_m2": 52.4, "resistivity_times_mean_free_path_along_worst_axis_1e-16_ohm_m2": 111}, "structure": {"cell": {"a": 11.257, "b": 4.658, "c": 8.16, "beta": 98.08}, "sites": [["Ba", "4i", 0.106, 0, 0.3214], ["Bi", "4i", 0.3454, 0, 0.038], ["As", "4i", 0.4048, 0, 0.3791]], "relaxed_in": "r²SCAN+rVV10", "starting_structure": "a calculated one from the Alexandria database"}, "ground_state": {"method": "r²SCAN+rVV10", "program": "dft", "energy_above_hull_meV_per_atom": 87, "magnetic_order": "none"}, "notes_on_the_results": {"notes": ["The plasma frequency is 2.05 eV at 10° from the normal to the bc plane, 1.44 along b and 1.31 at 10° from c, with a root mean square of 1.63. On their own k-mesh, these sums have 0.21 states per eV and atom at the Fermi level.", "The resistivity times λ is 52.4 × 10⁻¹⁶ Ω m² at 10° from the normal to the bc plane, 100 along b and 111 at 10° from c, with a harmonic mean of 78.8.", "The remaining notes are on the crystal's structure and ground state.", "Another structure of this formula, one built by analogy with a form of BaSbAs, in space group P2_1/m, lies 85 meV per atom below the crystal."]}, "run_times": {"this_property": ["r²SCAN+rVV10 single point with band energies, 3 runs (6 atoms, 225 k-points): from 15 s (bands at 267 k-points) to 22 s (bands at 320 k-points) on 16 vCPUs (Intel Xeon), summing to 54 s.", "BoltzTraP2, band interpolation and Boltzmann transport, 2 runs (6 atoms, 3 bands): 3 s (105 irreducible k-points) and 3 s (267 irreducible k-points) on 4 vCPUs (Intel Xeon).", "Together these used 15 vCPU-minutes."]}}